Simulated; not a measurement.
{"formula": "Sr6CaHf(BO3)6", "space_group": "R-3", "property": "point defect", "of": {"defect": "Si on B's site"}, "method": {"name": "HSE06 supercell at one k-point, with the atoms held where r²SCAN left them after a search in PBEsol, and corrected for its size", "program": "VASP 6.6.1, with our DFT code for the band gap and the permittivities, and pydefect 0.10.1 for the correction"}, "notes": ["Charges from +1 to −1 were calculated, in a supercell of 128 atoms whose images lie 12.3 Å apart. There, at one mean-value k-point, away from Γ, VASP relaxed eleven defect structures with PBEsol, and then, with r²SCAN, the best at each charge that the defect held. A relaxation stops, often at its first step in the second functional, once it is predicted to gain under 4 meV more in the first or 8 meV in the second, and that gain is counted. One that runs out of steps may have up to 50 meV left. The size correction (after Kumagai and Oba) uses a static permittivity of 11.5 to 11.7 by axis.", "Only the nearest neighbours are listed, so longer bonds may be left out.", "The remaining notes are on the crystal's structure and ground state.", "The gap in r²SCAN is typically 20 to 30% too narrow, by our tests."], "caution": "Some of these results are doubtful; see the notes after them.", "structure": {"cell": {"a": 12.291, "c": 9.325}, "sites": [["Sr", "18f", 0.0362, 0.4666, 0.3128], ["Ca", "3a", 0, 0, 0], ["Hf", "3b", 0, 0, 0.5], ["B", "18f", 0.0597, 0.1961, 0.2376], ["O", "18f", 0.0068, 0.2641, 0.1906], ["O", "18f", 0.0345, 0.8669, 0.1538], ["O", "18f", 0.0437, 0.1587, 0.3825]], "relaxed_in": "r²SCAN", "starting_structure": "a calculated one from the Materials Cloud three-dimensional crystals database, as copied in the data set Massive Atomic Diversity"}, "values": {"host_band_gap_eV": 6.46, "stable_charges": [1, -1], "transition_levels": [{"charges": "+1/-1", "above_valence_band_eV": 4.8, "below_conduction_band_eV": 1.67}]}, "ground_state": {"method": "r²SCAN", "program": "our DFT code", "energy_above_hull_meV_per_atom": 0, "magnetic_order": "none"}, "notes_on_the_results": {"notes": ["VASP then ran HSE06 on three of the defect's structures and on the perfect cell, with the atoms held. Those are the states that were stable in r²SCAN or might become so, and the hybrid hasn't tested any other charge. The valence-band top is the perfect cell's highest level, moved by r²SCAN's step from its k-point to the true top, and the gap of 6.5 eV is HSE06's by our DFT code. These values leave out spin–orbit coupling, which narrows the ground state's gap by 0.03 eV.", "As the Fermi level rises through the gap, the defect's charge goes from +1 to −1. (+1/−1) lies 4.80 eV above the valence-band top and 1.67 eV below the conduction-band bottom. It takes more than one electron at once (negative U), and there the charge 0 lies 0.62 eV higher.", "Counting from the valence-band top, the study from r²SCAN's energies, in the same gap, has (+1/−1) at 4.77 eV.", "At a charge of +1, it has 4 O at 1.59 to 1.72 Å, where B had 3 O at 1.36 to 1.41 Å, and lies 0.5 Å off the site. At a charge of −1, it has 3 O at 1.63 to 1.66 Å, where B had 3 O at 1.36 to 1.41 Å, and lies 0.7 Å off the site.", "HSE06 often makes so wide a gap too narrow, by a few tenths of an eV or, in the widest, by over 2 eV, so levels may lie further from one edge or both than is given, and one just inside the true gap may be missed."], "on_the_method": {"known_error": "Twenty donors' levels were 0.13 eV from measured ones on average, but the eight deeper than 0.1 eV were 0.3 off and the worst 1.2."}}, "run_times": {"this_property": ["Our DFT code, HSE06 single point with band energies (32 atoms, 3×3×3 k-mesh, bands at 1 k-point): 1.8 min on 16 vCPUs (AMD EPYC).", "Our DFT code, r²SCAN single point with band energies (32 atoms, 54 k-points, bands at 4 k-points): 8 s on 16 vCPUs (AMD EPYC).", "Our DFT code, r²SCAN DFPT Γ-point phonons, permittivity and Born charges with their ground state (32 atoms, 3×3×3 k-mesh, further k-points of its own for the field's response): 65 s on 16 vCPUs (AMD EPYC).", "pydefect, finite-size charge corrections, 12 runs: 2 to 3 s each on 4 vCPUs, summing to 32 s.", "Its runs, timed or not, include those on the perfect crystal, and the semilocal search for the defect's structures."]}}